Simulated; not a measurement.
{"formula": "Li2MgTeSe4", "space_group": "Imma", "property": "Bader charges", "method": {"name": "r²SCAN, with Bader's analysis of the density", "program": "our DFT code", "known_error": "In our tests on over 100 crystals, our DFT code's and VASP's mean charges of an element differed by 0.01 e in the median, and by about 0.3 e at most, in perchlorates, where our DFT code's match a calculation with all the electrons."}, "notes": ["Sites are numbered by element in the order of the structure's list, and are given only where an element's atoms differ by 0.05 e or more.", "A Bader charge is not an oxidation state: in a salt it's usually smaller, and in an alloy it also counts how the atoms share the space.", "Our own script averages the atoms' charges, and gives any maximum of the density on a bond between two like atoms of a non-metal or metalloid to those atoms.", "The values leave out spin–orbit coupling."], "caution": "The crystal's structure or ground state is in some doubt; see the notes after the results.", "structure": {"cell": {"a": 7.87, "b": 7.89, "c": 11.129}, "sites": [["Li", "4a", 0, 0, 0], ["Li", "4c", 0.25, 0.25, 0.25], ["Mg", "4d", 0.25, 0.25, 0.75], ["Te", "4b", 0, 0, 0.5], ["Se", "8h", 0, 0.0074, 0.7499], ["Se", "8i", 0.2472, 0.25, -0.0008]], "relaxed_in": "r²SCAN", "starting_structure": "a calculated one from the Alexandria database"}, "values": {"mean_charges_e": {"Li": 0.9, "Mg": 1.68, "Te": 0.98, "Se": -1.12}, "charges_of_unlike_sites_e": {"Se1": -1.26, "Se2": -0.97}, "mean_basin_volumes_Å3": {"Li": 4.0, "Mg": 6.2, "Te": 21.4, "Se": 34.3}}, "ground_state": {"method": "r²SCAN", "program": "our DFT code", "energy_above_hull_meV_per_atom": 40, "magnetic_order": "none"}, "notes_on_the_results": {"notes": ["The remaining notes are on the crystal's structure and ground state.", "Without spin–orbit coupling, a narrow gap in r²SCAN of a compound of Sb, Te, Hg or Tl can be too wide as well as too narrow."]}, "run_times": {"this_property": ["Our DFT code, r²SCAN single point with Bader charges (16 atoms, 5×5×5 k-mesh): 22 s on 4 vCPUs (Intel Xeon)."]}}